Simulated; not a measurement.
{"formula": "Co2P2O7", "space_group": "C2/c", "property": "orbital make-up of the electronic states", "method": {"name": "r²SCAN+U (U = 2.3 eV on Co), with Löwdin's projections of the states", "program": "our DFT code", "known_error": "In our tests on eleven compounds of Cr to Ni, VASP's U, which acts on other orbitals than our DFT code's, gave the d states 1 to 9 points more of the valence edge, in one made the lowest empty state another band's, and moved the d states' centre up by up to 0.4 eV and the anion's p down by up to 0.6 in the five where those were compared, while another choice of orbitals often changes a share by 10 to 60% of itself."}, "notes": ["Our DFT code projects the states on free atoms' orbitals, made orthogonal by Löwdin's method, and our own script averages over energy, so counts and shares are approximate.", "A shell's centre is the mean energy of the middle 80% of its filled states, over all its element's atoms, and its marks are the means around their 10% and 90% points. Its count includes its share of the bonds, so a formally empty shell has one too.", "Energies are from the valence-band top, and states are counted down to −12 eV. A shell may have gaps between its marks, so its centre is a mean and needn't be a level. Weight in a distant band can pull a mark far out, and the centre too.", "The U lowers the filled states of the shell that it acts on and raises the empty ones, so these figures depend on its size.", "The shares of the highest filled and the lowest empty state are means over any states that are degenerate with them. Those within 0.3 eV can differ, since a flatter band nearby can outweigh that state.", "The rest of the states lies in shells that aren't named, such as most elements' outer s, or in no orbital, as between the atoms. Most metals' empty p shells aren't projected on, so their neighbours' counts and shares take in part of that weight.", "The remaining notes are on the crystal's structure and ground state.", "In our tests on oxides, the gap in r²SCAN with a U missed measured ones by 0.5 eV on average, and was about as often too wide as too narrow.", "r²SCAN+U can choose the wrong magnetic order, or give one to a crystal that really has none."], "caution": "Some of these results are doubtful; see the notes after them.", "values": {"filled_shells": {"Co 3d": {"electrons_per_atom": 7.2, "centre_eV": -2.49, "lower_mark_eV": -5.5, "upper_mark_eV": -0.4}, "P 3p": {"electrons_per_atom": 1.1, "centre_eV": -6.3, "lower_mark_eV": -10.1, "upper_mark_eV": -2.8}, "O 2p": {"electrons_per_atom": 5.1, "centre_eV": -3.91, "lower_mark_eV": -7.7, "upper_mark_eV": -1.2}}, "shares_within_0.3_eV_of_the_valence_band_top_percent": {"Co 3d": 66, "O 2p": 32, "the rest": 1}, "shares_within_0.3_eV_of_the_conduction_band_bottom_percent": {"Co 3d": 93, "O 2p": 3, "P 3p": 1, "the rest": 3}, "shares_of_the_highest_filled_state_percent": {"Co 3d": 61, "O 2p": 38, "the rest": 1}, "shares_of_the_lowest_empty_state_percent": {"Co 3d": 94, "O 2p": 2, "P 3p": 1, "the rest": 3}}, "structure": {"cell": {"a": 6.839, "b": 8.352, "c": 9.095, "beta": 106.94}, "sites": [["Co", "8f", 0.0266, 0.1826, 0.481], ["P", "8f", 0.1986, 0.4903, 0.7042], ["O", "4e", 0, 0.5618, 0.25], ["O", "8f", 0.1315, 0.0075, 0.6435], ["O", "8f", 0.1642, 0.3585, 0.1108], ["O", "8f", 0.239, 0.3445, 0.6157]], "relaxed_in": "r²SCAN+U (U = 2.3 eV on Co)", "starting_structure": "a calculated one from the Alexandria database"}, "ground_state": {"method": "r²SCAN+U", "program": "our DFT code", "energy_above_hull_meV_per_atom": 9, "magnetic_order": "antiferromagnetic"}, "notes_on_the_results": {"notes": ["What a shell has below the lowest energy that is counted, as in the 2s bands of N, O and F, is left out, so its count can be short. That limit may run through a band here, so the marks and centres of P 3p may depend on it.", "The remaining notes are on the crystal's structure and ground state.", "The crystal lies 9 meV per atom above another structure of this formula, a measured one (COD 2006658) in space group P2_1/c.", "The electrons with a U may settle in several states, and this is the lowest that a search found in this cell."]}, "run_times": {"this_property": ["Our DFT code, r²SCAN+U single point with density of states (22 atoms, 75 k-points, 847-point k-mesh for the density of states, spin-polarised): 2.0 min on 16 vCPUs (AMD EPYC)."]}}